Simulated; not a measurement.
{"material": "amorphous P₀.₇Sc₀.₃O₂.₂ on GaN", "family": "amorphous insulators on GaN and silicon carbide", "design": {"channel": "GaN", "host": "P", "guest": "Sc", "share": 0.3, "nitrogen": 0}, "what": "one periodic stack of amorphous P₀.₇Sc₀.₃O₂.₂ and GaN(0001), with two interfaces", "formula": "Ga120Sc11H18N120O88P25", "method": "Quenched from the melt with the learned potential PET-MAD, and partly relaxed in r²SCAN with the channel's inner planes held. The barriers use this stack's line-up, HSE06 edges for the channel, and dielectric-dependent PBE0 edges for the vibrating glass. The channel is two mirrored halves, whose backs are capped with hydrogen and face each other across a gap.", "check_against_measurements": {"summary": "Barriers for holes were compared with 18 photoemission values from three groups, mostly of simple oxides on GaN. A change of insulator within one group's values was 0.63 eV off, against 1.03 eV for predicting no change, but among the metal oxides alone it was hardly better than predicting no change. Barriers for electrons failed the same check (1.6 eV off, no better than no change), and oxynitrides, the interface's own dipole and the other properties are unchecked.", "properties": {"barrier for holes": {"bar": "missed, with an error in a change of 0.63 eV, where 0.5 was allowed and predicting no change gives 1.03", "least_change_taken_as_resolved": "0.65 eV"}}, "failed": {"barrier for electrons": "an error in a change of 1.63 eV, against a bar of 0.50 and 1.60 for predicting no change"}}, "known_limit": "Against 12 measured cases on GaN and SiC, ten of this method's conduction edges were within about 0.8 eV, as often high as low. MgO's was about 3 eV too low, and that of an oxide of Al and Ti 1.5 eV too high. So a change in the barrier for electrons between insulators was no better than predicting none.", "caveats": ["By our own rule, a cell is partly crystallised if its cations' strongest Bragg peak is over half a perfect crystal's. Glassy ones have 0.15 to 0.4 of it, and some lie between.", "The hybrid's gaps of these glasses can miss those of real films by about 2 eV either way. Silica's is 9.9 eV against a measured 8.9 (Afanas'ev and Stesmans, 2000), and MgO's barriers on GaN are 2.3 eV for holes and 0.1 for electrons, against a measured 1.2 and 2.8 (Supardan and colleagues, 2019)."], "quench_ps": 13.8, "partly_crystallised": false, "strongest_bragg_peak_of_the_cations": 0.264, "barriers_ev": {"electrons": 4.487, "holes": 1.433}, "r2scan_gap_at_one_k_point_ev": 1.157, "largest_force_left_ev_angstrom": 0.266, "structure_from_learned_potential": {"lattice_angstrom": [[9.567, 5.524, 0.0], [-9.567, 5.524, 0.0], [0.0, 0.0, 49.136]], "sites_fractional": [["Ga", 0.9994, 0.4976, 0.5687], ["Ga", 0.1696, 0.8282, 0.569], ["Ga", 0.994, 0.9938, 0.5707], ["Ga", 0.1628, 0.325, 0.5713], ["Ga", 0.3331, 0.6626, 0.5691], ["Ga", 0.3298, 0.1585, 0.5724], ["Ga", 0.5033, 0.5013, 0.5711], ["Ga", 0.6643, 0.8299, 0.5713], ["Ga", 0.5047, 0.0002, 0.5707], ["Ga", 0.6624, 0.3273, 0.5707], ["Ga", 0.8339, 0.6647, 0.5693], ["Ga", 0.8313, 0.1667, 0.5684], ["N", 0.1668, 0.663, 0.5561], ["N", 0.3351, 0.9967, 0.5585], ["N", 0.1641, 0.1589, 0.5585], ["N", 0.3314, 0.4935, 0.5587], ["N", 0.4978, 0.8311, 0.5579], ["N", 0.4957, 0.3287, 0.5589], ["N", 0.6684, 0.6656, 0.5572], ["N", 0.8302, 0.998, 0.5579], ["N", 0.6644, 0.1656, 0.5559], ["N", 0.8297, 0.4948, 0.5584], ["N", 0.0038, 0.8314, 0.5577], ["N", 0.0017, 0.3323, 0.5575], ["Ga", 0.167, 0.6666, 0.5171], ["Ga", 0.3343, 0.0003, 0.5183], ["Ga", 0.1666, 0.1654, 0.5185], ["Ga", 0.333, 0.4986, 0.5184], ["Ga", 0.5001, 0.8336, 0.5181], ["Ga", 0.4993, 0.3325, 0.5187], ["Ga", 0.6665, 0.6666, 0.5179], ["Ga", 0.8327, 0.9993, 0.5181], ["Ga", 0.666, 0.1667, 0.5172], ["Ga", 0.8322, 0.4989, 0.518], ["Ga", 0.0007, 0.8335, 0.5178], ["Ga", 0.0007, 0.3332, 0.5177], ["N", 0.0, 0.5, 0.5051], ["N", 0.1667, 0.8333, 0.5051], ["N", 0.0, 0.0, 0.5051], ["N", 0.1667, 0.3333, 0.5051], ["N", 0.3333, 0.6667, 0.5051], ["N", 0.3333, 0.1667, 0.5051], ["N", 0.5, 0.5, 0.5051], ["N", 0.6667, 0.8333, 0.5051], ["N", 0.5, 0.0, 0.5051], ["N", 0.6667, 0.3333, 0.5051], ["N", 0.8333, 0.6667, 0.5051], ["N", 0.8333, 0.1667, 0.5051], ["Ga", 0.0, 0.5, 0.4653], ["Ga", 0.1667, 0.8333, 0.4653], ["Ga", 0.0, 0.0, 0.4653], ["Ga", 0.1667, 0.3333, 0.4653], ["Ga", 0.3333, 0.6667, 0.4653], ["Ga", 0.3333, 0.1667, 0.4653], ["Ga", 0.5, 0.5, 0.4653], ["Ga", 0.6667, 0.8333, 0.4653], ["Ga", 0.5, 0.0, 0.4653], ["Ga", 0.6667, 0.3333, 0.4653], ["Ga", 0.8333, 0.6667, 0.4653], ["Ga", 0.8333, 0.1667, 0.4653], ["N", 0.1667, 0.6667, 0.4523], ["N", 0.3333, 1.0, 0.4523], ["N", 0.1667, 0.1667, 0.4523], ["N", 0.3333, 0.5, 0.4523], ["N", 0.5, 0.8333, 0.4523], ["N", 0.5, 0.3333, 0.4523], ["N", 0.6667, 0.6667, 0.4523], ["N", 0.8333, 1.0, 0.4523], ["N", 0.6667, 0.1667, 0.4523], ["N", 0.8333, 0.5, 0.4523], ["N", 0.0, 0.8333, 0.4523], ["N", 1.0, 0.3333, 0.4523], ["Ga", 0.1667, 0.6667, 0.4124], ["Ga", 0.3333, 1.0, 0.4124], ["Ga", 0.1667, 0.1667, 0.4124], ["Ga", 0.3333, 0.5, 0.4124], ["Ga", 0.5, 0.8333, 0.4124], ["Ga", 0.5, 0.3333, 0.4124], ["Ga", 0.6667, 0.6667, 0.4124], ["Ga", 0.8333, 1.0, 0.4124], ["Ga", 0.6667, 0.1667, 0.4124], ["Ga", 0.8333, 0.5, 0.4124], ["Ga", 0.0, 0.8333, 0.4124], ["Ga", 1.0, 0.3333, 0.4124], ["N", 0.0, 0.5, 0.3994], ["N", 0.1667, 0.8333, 0.3994], ["N", 0.0, 0.0, 0.3994], ["N", 0.1667, 0.3333, 0.3994], ["N", 0.3333, 0.6667, 0.3994], ["N", 0.3333, 0.1667, 0.3994], ["N", 0.5, 0.5, 0.3994], ["N", 0.6667, 0.8333, 0.3994], ["N", 0.5, 0.0, 0.3994], ["N", 0.6667, 0.3333, 0.3994], ["N", 0.8333, 0.6667, 0.3994], ["N", 0.8333, 0.1667, 0.3994], ["Ga", 0.0, 0.5, 0.3596], ["Ga", 0.1667, 0.8333, 0.3596], ["Ga", 0.0, 0.0, 0.3596], ["Ga", 0.1667, 0.3333, 0.3596], ["Ga", 0.3333, 0.6667, 0.3596], ["Ga", 0.3333, 0.1667, 0.3596], ["Ga", 0.5, 0.5, 0.3596], ["Ga", 0.6667, 0.8333, 0.3596], ["Ga", 0.5, 0.0, 0.3596], ["Ga", 0.6667, 0.3333, 0.3596], ["Ga", 0.8333, 0.6667, 0.3596], ["Ga", 0.8333, 0.1667, 0.3596], ["N", 0.1667, 0.6667, 0.3466], ["N", 0.3333, 1.0, 0.3466], ["N", 0.1667, 0.1667, 0.3466], ["N", 0.3333, 0.5, 0.3466], ["N", 0.5, 0.8333, 0.3466], ["N", 0.5, 0.3333, 0.3466], ["N", 0.6667, 0.6667, 0.3466], ["N", 0.8333, 1.0, 0.3466], ["N", 0.6667, 0.1667, 0.3466], ["N", 0.8333, 0.5, 0.3466], ["N", 0.0, 0.8333, 0.3466], ["N", 1.0, 0.3333, 0.3466], ["H", 0.3333, 1.0, 0.3258], ["H", 0.1667, 0.1667, 0.3258], ["H", 0.3333, 0.5, 0.3258], ["H", 0.5, 0.8333, 0.3258], ["H", 0.6667, 0.6667, 0.3258], ["H", 0.6667, 0.1667, 0.3258], ["H", 0.8333, 0.5, 0.3258], ["H", 0.0, 0.8333, 0.3258], ["H", 1.0, 0.3333, 0.3258], ["Ga", 0.0063, 0.5005, 0.9998], ["Ga", 0.1739, 0.838, 0.9999], ["Ga", 0.0136, 0.0054, 0.9975], ["Ga", 0.1723, 0.3373, 0.0016], ["Ga", 0.3447, 0.6752, 0.998], ["Ga", 0.3413, 0.1702, 0.0032], ["Ga", 0.5058, 0.5055, 0.0003], ["Ga", 0.6709, 0.8383, 0.0003], ["Ga", 0.5032, 0.9994, 0.0012], ["Ga", 0.6701, 0.3378, 0.9991], ["Ga", 0.8353, 0.6675, 0.9995], ["Ga", 0.8436, 0.172, 0.9981], ["N", 0.1733, 0.6698, 0.0113], ["N", 0.3388, 0.0014, 0.0146], ["N", 0.1726, 0.1706, 0.0135], ["N", 0.3397, 0.5062, 0.0122], ["N", 0.5052, 0.8358, 0.0148], ["N", 0.5063, 0.3389, 0.0138], ["N", 0.6723, 0.6722, 0.0131], ["N", 0.8448, 0.0052, 0.0109], ["N", 0.674, 0.1715, 0.0109], ["N", 0.8391, 0.5018, 0.0122], ["N", 0.0026, 0.8341, 0.0118], ["N", 0.0042, 0.3354, 0.0142], ["Ga", 0.1682, 0.6672, 0.052], ["Ga", 0.334, 0.9994, 0.0536], ["Ga", 0.1665, 0.1667, 0.0531], ["Ga", 0.3346, 0.5017, 0.0525], ["Ga", 0.5003, 0.833, 0.0533], ["Ga", 0.5013, 0.3345, 0.0532], ["Ga", 0.6676, 0.6678, 0.0527], ["Ga", 0.8355, 0.0011, 0.0518], ["Ga", 0.6681, 0.1676, 0.052], ["Ga", 0.8343, 0.5002, 0.0524], ["Ga", 0.0001, 0.8336, 0.0521], ["Ga", 0.9999, 0.3333, 0.0531], ["N", 0.0, 0.5, 0.0659], ["N", 0.1667, 0.8333, 0.0659], ["N", 0.0, 0.0, 0.0659], ["N", 0.1667, 0.3333, 0.0659], ["N", 0.3333, 0.6667, 0.0659], ["N", 0.3333, 0.1667, 0.0659], ["N", 0.5, 0.5, 0.0659], ["N", 0.6667, 0.8333, 0.0659], ["N", 0.5, 0.0, 0.0659], ["N", 0.6667, 0.3333, 0.0659], ["N", 0.8333, 0.6667, 0.0659], ["N", 0.8333, 0.1667, 0.0659], ["Ga", 0.0, 0.5, 0.1057], ["Ga", 0.1667, 0.8333, 0.1057], ["Ga", 0.0, 0.0, 0.1057], ["Ga", 0.1667, 0.3333, 0.1057], ["Ga", 0.3333, 0.6667, 0.1057], ["Ga", 0.3333, 0.1667, 0.1057], ["Ga", 0.5, 0.5, 0.1057], ["Ga", 0.6667, 0.8333, 0.1057], ["Ga", 0.5, 0.0, 0.1057], ["Ga", 0.6667, 0.3333, 0.1057], ["Ga", 0.8333, 0.6667, 0.1057], ["Ga", 0.8333, 0.1667, 0.1057], ["N", 0.1667, 0.6667, 0.1187], ["N", 0.3333, 1.0, 0.1187], ["N", 0.1667, 0.1667, 0.1187], ["N", 0.3333, 0.5, 0.1187], ["N", 0.5, 0.8333, 0.1187], ["N", 0.5, 0.3333, 0.1187], ["N", 0.6667, 0.6667, 0.1187], ["N", 0.8333, 1.0, 0.1187], ["N", 0.6667, 0.1667, 0.1187], ["N", 0.8333, 0.5, 0.1187], ["N", 0.0, 0.8333, 0.1187], ["N", 1.0, 0.3333, 0.1187], ["Ga", 0.1667, 0.6667, 0.1586], ["Ga", 0.3333, 1.0, 0.1586], ["Ga", 0.1667, 0.1667, 0.1586], ["Ga", 0.3333, 0.5, 0.1586], ["Ga", 0.5, 0.8333, 0.1586], ["Ga", 0.5, 0.3333, 0.1586], ["Ga", 0.6667, 0.6667, 0.1586], ["Ga", 0.8333, 1.0, 0.1586], ["Ga", 0.6667, 0.1667, 0.1586], ["Ga", 0.8333, 0.5, 0.1586], ["Ga", 0.0, 0.8333, 0.1586], ["Ga", 1.0, 0.3333, 0.1586], ["N", 0.0, 0.5, 0.1716], ["N", 0.1667, 0.8333, 0.1716], ["N", 0.0, 0.0, 0.1716], ["N", 0.1667, 0.3333, 0.1716], ["N", 0.3333, 0.6667, 0.1716], ["N", 0.3333, 0.1667, 0.1716], ["N", 0.5, 0.5, 0.1716], ["N", 0.6667, 0.8333, 0.1716], ["N", 0.5, 0.0, 0.1716], ["N", 0.6667, 0.3333, 0.1716], ["N", 0.8333, 0.6667, 0.1716], ["N", 0.8333, 0.1667, 0.1716], ["Ga", 0.0, 0.5, 0.2114], ["Ga", 0.1667, 0.8333, 0.2114], ["Ga", 0.0, 0.0, 0.2114], ["Ga", 0.1667, 0.3333, 0.2114], ["Ga", 0.3333, 0.6667, 0.2114], ["Ga", 0.3333, 0.1667, 0.2114], ["Ga", 0.5, 0.5, 0.2114], ["Ga", 0.6667, 0.8333, 0.2114], ["Ga", 0.5, 0.0, 0.2114], ["Ga", 0.6667, 0.3333, 0.2114], ["Ga", 0.8333, 0.6667, 0.2114], ["Ga", 0.8333, 0.1667, 0.2114], ["N", 0.1667, 0.6667, 0.2245], ["N", 0.3333, 1.0, 0.2245], ["N", 0.1667, 0.1667, 0.2245], ["N", 0.3333, 0.5, 0.2245], ["N", 0.5, 0.8333, 0.2245], ["N", 0.5, 0.3333, 0.2245], ["N", 0.6667, 0.6667, 0.2245], ["N", 0.8333, 1.0, 0.2245], ["N", 0.6667, 0.1667, 0.2245], ["N", 0.8333, 0.5, 0.2245], ["N", 0.0, 0.8333, 0.2245], ["N", 1.0, 0.3333, 0.2245], ["H", 0.3333, 1.0, 0.2452], ["H", 0.1667, 0.1667, 0.2452], ["H", 0.3333, 0.5, 0.2452], ["H", 0.5, 0.8333, 0.2452], ["H", 0.6667, 0.6667, 0.2452], ["H", 0.6667, 0.1667, 0.2452], ["H", 0.8333, 0.5, 0.2452], ["H", 0.0, 0.8333, 0.2452], ["H", 1.0, 0.3333, 0.2452], ["O", 0.4988, 0.2666, 0.8897], ["O", 0.5863, 0.3755, 0.7041], ["O", 0.0283, 0.5413, 0.6059], ["P", 0.0062, 0.9013, 0.8056], ["O", 0.3709, 0.9121, 0.6589], ["P", 0.8701, 0.0443, 0.7144], ["O", 0.6518, 0.4963, 0.9205], ["O", 0.326, 0.1402, 0.6103], ["O", 0.3908, 0.7125, 0.9612], ["O", 0.9546, 0.035, 0.7393], ["P", 0.6834, 0.4664, 0.6798], ["O", 0.3532, 0.7328, 0.816], ["O", 0.6215, 0.1545, 0.9228], ["O", 0.0176, 0.4727, 0.9624], ["O", 0.1512, 0.9933, 0.6814], ["P", 0.2139, 0.1527, 0.6782], ["O", 0.7767, 0.8, 0.7573], ["O", 0.7972, 0.7755, 0.6474], ["O", 0.8106, 0.1984, 0.6043], ["O", 0.7338, 0.607, 0.8027], ["O", 0.1136, 0.147, 0.6522], ["O", 0.8949, 0.1596, 0.8935], ["O", 0.8567, 0.6814, 0.6068], ["P", 0.2908, 0.6631, 0.8448], ["O", 0.8958, 0.2095, 0.9608], ["O", 0.6606, 0.9224, 0.867], ["O", 0.5146, 0.5029, 0.6083], ["O", 0.9726, 0.4101, 0.8765], ["P", 0.906, 0.813, 0.6244], ["Sc", 0.6759, 0.7486, 0.7963], ["P", 0.8452, 0.6138, 0.8242], ["O", 0.5174, 0.0331, 0.7423], ["O", 0.936, 0.94, 0.6069], ["Sc", 0.868, 0.2918, 0.676], ["O", 0.8592, 0.4919, 0.8145], ["P", 0.0293, 0.3462, 0.9524], ["O", 0.0258, 0.3163, 0.6489], ["O", 0.7996, 0.6307, 0.9621], ["Sc", 0.6793, 0.395, 0.7892], ["O", 0.9702, 0.8247, 0.7255], ["O", 0.2911, 0.6372, 0.6069], ["O", 0.3514, 0.1843, 0.6623], ["O", 0.1786, 0.6868, 0.8528], ["O", 0.1404, 0.0168, 0.815], ["O", 0.5288, 0.9333, 0.7876], ["Sc", 0.6149, 0.5019, 0.8778], ["P", 0.5194, 0.8538, 0.9514], ["P", 0.1688, 0.654, 0.6168], ["P", 0.6412, 0.5047, 0.7267], ["O", 0.545, 0.5558, 0.7309], ["Sc", 0.3416, 0.1833, 0.8144], ["O", 0.1616, 0.6362, 0.648], ["O", 0.2804, 0.7082, 0.6913], ["O", 0.6473, 0.365, 0.9616], ["P", 0.4027, 0.7643, 0.7853], ["O", 0.5393, 0.8738, 0.9213], ["O", 0.6987, 0.172, 0.6487], ["P", 0.0036, 0.3118, 0.8902], ["O", 0.4035, 0.4443, 0.8703], ["O", 0.0474, 0.4814, 0.6891], ["O", 0.4911, 0.3321, 0.7938], ["P", 0.5843, 0.7689, 0.8619], ["O", 0.629, 0.155, 0.8672], ["O", 0.2965, 0.7492, 0.7659], ["P", 0.1348, 0.2869, 0.6375], ["O", 0.0586, 0.3633, 0.9215], ["O", 0.928, 0.1884, 0.7033], ["O", 0.2002, 0.8041, 0.6082], ["P", 0.6752, 0.172, 0.6186], ["P", 0.6105, 0.0433, 0.7185], ["P", 0.2095, 0.0164, 0.9519], ["O", 0.6193, 0.3674, 0.8483], ["O", 0.3426, 0.1464, 0.966], ["P", 0.9259, 0.8796, 0.7491], ["O", 0.7193, 0.9992, 0.7281], ["O", 0.4137, 0.1265, 0.8454], ["O", 0.1435, 0.3167, 0.8777], ["O", 0.5473, 0.0341, 0.6081], ["O", 0.5964, 0.7327, 0.8324], ["Sc", 0.489, 0.2011, 0.9286], ["O", 0.0778, 0.023, 0.961], ["O", 0.9875, 0.7567, 0.815], ["O", 0.5, 0.9729, 0.9644], ["O", 0.2457, 0.2818, 0.834], ["O", 0.2226, 0.2431, 0.7004], ["O", 0.6198, 0.6865, 0.8815], ["O", 0.4919, 0.6992, 0.7794], ["O", 0.419, 0.7208, 0.8647], ["Sc", 0.9469, 0.8189, 0.6852], ["O", 0.1598, 0.349, 0.9643], ["Sc", 0.2536, 0.9866, 0.6412], ["O", 0.7863, 0.4269, 0.6699], ["P", 0.4151, 0.8262, 0.6757], ["O", 0.6266, 0.7943, 0.6068], ["O", 0.5965, 0.4816, 0.6574], ["P", 0.6619, 0.5084, 0.951], ["O", 0.2494, 0.5035, 0.8406], ["O", 0.8731, 0.9048, 0.809], ["O", 0.534, 0.5128, 0.9629], ["O", 0.3851, 0.0543, 0.783], ["O", 0.2909, 0.3895, 0.6414], ["P", 0.5185, 0.0612, 0.7764], ["P", 0.5421, 0.2235, 0.8625], ["O", 0.8071, 0.6292, 0.8526], ["Sc", 0.6796, 0.0599, 0.8969], ["O", 0.644, 0.2926, 0.6094], ["P", 0.1243, 0.6286, 0.6801], ["O", 0.654, 0.8616, 0.9639], ["O", 0.2586, 0.0432, 0.923], ["O", 0.509, 0.9142, 0.7001], ["O", 0.0311, 0.9062, 0.7723], ["O", 0.7554, 0.6032, 0.6986], ["O", 0.1915, 0.8769, 0.9631], ["O", 0.0393, 0.8485, 0.6403], ["O", 0.6806, 0.1754, 0.7029], ["O", 0.7223, 0.4782, 0.7477], ["P", 0.266, 0.3839, 0.856], ["O", 0.6543, 0.1946, 0.7805], ["Sc", 0.4415, 0.3317, 0.6311], ["Sc", 0.5798, 0.6743, 0.6358], ["O", 0.8505, 0.9365, 0.6934], ["O", 0.4848, 0.7595, 0.6609], ["O", 0.0555, 0.7128, 0.6842], ["O", 0.1095, 0.2562, 0.6067]]}, "structure_after_r2scan": {"lattice_angstrom": [[9.567, 5.524, 0.0], [-9.567, 5.524, 0.0], [0.0, 0.0, 49.136]], "sites_fractional": [["Ga", 0.9968, 0.4993, 0.5687], ["Ga", 0.1674, 0.83, 0.5695], ["Ga", 0.9913, 0.9953, 0.5707], ["Ga", 0.1586, 0.3265, 0.5722], ["Ga", 0.3306, 0.6639, 0.5703], ["Ga", 0.3287, 0.1617, 0.5738], ["Ga", 0.4999, 0.5024, 0.5723], ["Ga", 0.6617, 0.8314, 0.5719], ["Ga", 0.5017, 0.0012, 0.5713], ["Ga", 0.6624, 0.3285, 0.571], ["Ga", 0.8313, 0.6663, 0.57], ["Ga", 0.8285, 0.1654, 0.5693], ["N", 0.1654, 0.6649, 0.5563], ["N", 0.3328, 0.9993, 0.5591], ["N", 0.1624, 0.1616, 0.5592], ["N", 0.3279, 0.4947, 0.5592], ["N", 0.4945, 0.8321, 0.5581], ["N", 0.4951, 0.3307, 0.5596], ["N", 0.6651, 0.666, 0.5577], ["N", 0.8276, 0.9982, 0.5576], ["N", 0.6627, 0.1658, 0.5562], ["N", 0.8281, 0.4974, 0.5583], ["N", 0.0016, 0.8326, 0.5579], ["N", 0.9977, 0.3326, 0.5578], ["Ga", 0.1671, 0.6669, 0.5173], ["Ga", 0.3341, 0.0008, 0.5187], ["Ga", 0.1666, 0.166, 0.5189], ["Ga", 0.3326, 0.4989, 0.5188], ["Ga", 0.4996, 0.8337, 0.5184], ["Ga", 0.4991, 0.3328, 0.5192], ["Ga", 0.666, 0.6666, 0.5183], ["Ga", 0.8321, 0.9993, 0.5181], ["Ga", 0.6659, 0.1666, 0.5175], ["Ga", 0.8319, 0.4993, 0.5181], ["Ga", 0.0005, 0.8335, 0.5181], ["Ga", 0.0002, 0.3331, 0.518], ["N", 0.0, 0.5, 0.5051], ["N", 0.1667, 0.8333, 0.5051], ["N", 0.0, 0.0, 0.5051], ["N", 0.1667, 0.3333, 0.5051], ["N", 0.3333, 0.6667, 0.5051], ["N", 0.3333, 0.1667, 0.5051], ["N", 0.5, 0.5, 0.5051], ["N", 0.6667, 0.8333, 0.5051], ["N", 0.5, 0.0, 0.5051], ["N", 0.6667, 0.3333, 0.5051], ["N", 0.8333, 0.6667, 0.5051], ["N", 0.8333, 0.1667, 0.5051], ["Ga", 0.0, 0.5, 0.4653], ["Ga", 0.1667, 0.8333, 0.4653], ["Ga", 0.0, 0.0, 0.4653], ["Ga", 0.1667, 0.3333, 0.4653], ["Ga", 0.3333, 0.6667, 0.4653], ["Ga", 0.3333, 0.1667, 0.4653], ["Ga", 0.5, 0.5, 0.4653], ["Ga", 0.6667, 0.8333, 0.4653], ["Ga", 0.5, 0.0, 0.4653], ["Ga", 0.6667, 0.3333, 0.4653], ["Ga", 0.8333, 0.6667, 0.4653], ["Ga", 0.8333, 0.1667, 0.4653], ["N", 0.1667, 0.6667, 0.4523], ["N", 0.3333, 1.0, 0.4523], ["N", 0.1667, 0.1667, 0.4523], ["N", 0.3333, 0.5, 0.4523], ["N", 0.5, 0.8333, 0.4523], ["N", 0.5, 0.3333, 0.4523], ["N", 0.6667, 0.6667, 0.4523], ["N", 0.8333, 1.0, 0.4523], ["N", 0.6667, 0.1667, 0.4523], ["N", 0.8333, 0.5, 0.4523], ["N", 0.0, 0.8333, 0.4523], ["N", 1.0, 0.3333, 0.4523], ["Ga", 0.1667, 0.6667, 0.4124], ["Ga", 0.3333, 1.0, 0.4124], ["Ga", 0.1667, 0.1667, 0.4124], ["Ga", 0.3333, 0.5, 0.4124], ["Ga", 0.5, 0.8333, 0.4124], ["Ga", 0.5, 0.3333, 0.4124], ["Ga", 0.6667, 0.6667, 0.4124], ["Ga", 0.8333, 1.0, 0.4124], ["Ga", 0.6667, 0.1667, 0.4124], ["Ga", 0.8333, 0.5, 0.4124], ["Ga", 0.0, 0.8333, 0.4124], ["Ga", 1.0, 0.3333, 0.4124], ["N", 0.0, 0.5, 0.3994], ["N", 0.1667, 0.8333, 0.3994], ["N", 0.0, 0.0, 0.3994], ["N", 0.1667, 0.3333, 0.3994], ["N", 0.3333, 0.6667, 0.3994], ["N", 0.3333, 0.1667, 0.3994], ["N", 0.5, 0.5, 0.3994], ["N", 0.6667, 0.8333, 0.3994], ["N", 0.5, 0.0, 0.3994], ["N", 0.6667, 0.3333, 0.3994], ["N", 0.8333, 0.6667, 0.3994], ["N", 0.8333, 0.1667, 0.3994], ["Ga", 0.0, 0.5, 0.3596], ["Ga", 0.1667, 0.8333, 0.3596], ["Ga", 0.0, 0.0, 0.3596], ["Ga", 0.1667, 0.3333, 0.3596], ["Ga", 0.3333, 0.6667, 0.3596], ["Ga", 0.3333, 0.1667, 0.3596], ["Ga", 0.5, 0.5, 0.3596], ["Ga", 0.6667, 0.8333, 0.3596], ["Ga", 0.5, 0.0, 0.3596], ["Ga", 0.6667, 0.3333, 0.3596], ["Ga", 0.8333, 0.6667, 0.3596], ["Ga", 0.8333, 0.1667, 0.3596], ["N", 0.1667, 0.6667, 0.3466], ["N", 0.3333, 1.0, 0.3466], ["N", 0.1667, 0.1667, 0.3466], ["N", 0.3333, 0.5, 0.3466], ["N", 0.5, 0.8333, 0.3466], ["N", 0.5, 0.3333, 0.3466], ["N", 0.6667, 0.6667, 0.3466], ["N", 0.8333, 1.0, 0.3466], ["N", 0.6667, 0.1667, 0.3466], ["N", 0.8333, 0.5, 0.3466], ["N", 0.0, 0.8333, 0.3466], ["N", 1.0, 0.3333, 0.3466], ["H", 0.3333, 1.0, 0.3258], ["H", 0.1667, 0.1667, 0.3258], ["H", 0.3333, 0.5, 0.3258], ["H", 0.5, 0.8333, 0.3258], ["H", 0.6667, 0.6667, 0.3258], ["H", 0.6667, 0.1667, 0.3258], ["H", 0.8333, 0.5, 0.3258], ["H", 0.0, 0.8333, 0.3258], ["H", 1.0, 0.3333, 0.3258], ["Ga", 0.0035, 0.5007, 0.0002], ["Ga", 0.1717, 0.8388, 0.9995], ["Ga", 0.0104, 0.005, 0.9978], ["Ga", 0.1687, 0.337, 0.0011], ["Ga", 0.3423, 0.6751, 0.9982], ["Ga", 0.3389, 0.1706, 0.0029], ["Ga", 0.5024, 0.5042, 0.0008], ["Ga", 0.6684, 0.8382, 0.0003], ["Ga", 0.5013, 0.9995, 0.0014], ["Ga", 0.6672, 0.3365, 0.9997], ["Ga", 0.8312, 0.6658, 0.9987], ["Ga", 0.84, 0.172, 0.9988], ["N", 0.1714, 0.6707, 0.0113], ["N", 0.3367, 0.0018, 0.0145], ["N", 0.1704, 0.1711, 0.0134], ["N", 0.3364, 0.5055, 0.0122], ["N", 0.5034, 0.8356, 0.015], ["N", 0.5036, 0.3381, 0.0142], ["N", 0.6701, 0.6719, 0.013], ["N", 0.842, 0.005, 0.0111], ["N", 0.6714, 0.1712, 0.0116], ["N", 0.8364, 0.5021, 0.0123], ["N", 0.9993, 0.8326, 0.0115], ["N", 0.0021, 0.3357, 0.0145], ["Ga", 0.168, 0.6675, 0.0519], ["Ga", 0.3338, 0.9996, 0.0534], ["Ga", 0.1664, 0.167, 0.0529], ["Ga", 0.3339, 0.5014, 0.0524], ["Ga", 0.5001, 0.833, 0.0534], ["Ga", 0.5007, 0.3341, 0.0533], ["Ga", 0.6675, 0.6678, 0.0526], ["Ga", 0.8351, 0.001, 0.0518], ["Ga", 0.6677, 0.1675, 0.0522], ["Ga", 0.834, 0.5005, 0.0523], ["Ga", 0.9994, 0.8331, 0.0519], ["Ga", 0.9999, 0.3334, 0.0532], ["N", 0.0, 0.5, 0.0659], ["N", 0.1667, 0.8333, 0.0659], ["N", 0.0, 0.0, 0.0659], ["N", 0.1667, 0.3333, 0.0659], ["N", 0.3333, 0.6667, 0.0659], ["N", 0.3333, 0.1667, 0.0659], ["N", 0.5, 0.5, 0.0659], ["N", 0.6667, 0.8333, 0.0659], ["N", 0.5, 0.0, 0.0659], ["N", 0.6667, 0.3333, 0.0659], ["N", 0.8333, 0.6667, 0.0659], ["N", 0.8333, 0.1667, 0.0659], ["Ga", 0.0, 0.5, 0.1057], ["Ga", 0.1667, 0.8333, 0.1057], ["Ga", 0.0, 0.0, 0.1057], ["Ga", 0.1667, 0.3333, 0.1057], ["Ga", 0.3333, 0.6667, 0.1057], ["Ga", 0.3333, 0.1667, 0.1057], ["Ga", 0.5, 0.5, 0.1057], ["Ga", 0.6667, 0.8333, 0.1057], ["Ga", 0.5, 0.0, 0.1057], ["Ga", 0.6667, 0.3333, 0.1057], ["Ga", 0.8333, 0.6667, 0.1057], ["Ga", 0.8333, 0.1667, 0.1057], ["N", 0.1667, 0.6667, 0.1187], ["N", 0.3333, 1.0, 0.1187], ["N", 0.1667, 0.1667, 0.1187], ["N", 0.3333, 0.5, 0.1187], ["N", 0.5, 0.8333, 0.1187], ["N", 0.5, 0.3333, 0.1187], ["N", 0.6667, 0.6667, 0.1187], ["N", 0.8333, 1.0, 0.1187], ["N", 0.6667, 0.1667, 0.1187], ["N", 0.8333, 0.5, 0.1187], ["N", 0.0, 0.8333, 0.1187], ["N", 1.0, 0.3333, 0.1187], ["Ga", 0.1667, 0.6667, 0.1586], ["Ga", 0.3333, 1.0, 0.1586], ["Ga", 0.1667, 0.1667, 0.1586], ["Ga", 0.3333, 0.5, 0.1586], ["Ga", 0.5, 0.8333, 0.1586], ["Ga", 0.5, 0.3333, 0.1586], ["Ga", 0.6667, 0.6667, 0.1586], ["Ga", 0.8333, 1.0, 0.1586], ["Ga", 0.6667, 0.1667, 0.1586], ["Ga", 0.8333, 0.5, 0.1586], ["Ga", 0.0, 0.8333, 0.1586], ["Ga", 1.0, 0.3333, 0.1586], ["N", 0.0, 0.5, 0.1716], ["N", 0.1667, 0.8333, 0.1716], ["N", 0.0, 0.0, 0.1716], ["N", 0.1667, 0.3333, 0.1716], ["N", 0.3333, 0.6667, 0.1716], ["N", 0.3333, 0.1667, 0.1716], ["N", 0.5, 0.5, 0.1716], ["N", 0.6667, 0.8333, 0.1716], ["N", 0.5, 0.0, 0.1716], ["N", 0.6667, 0.3333, 0.1716], ["N", 0.8333, 0.6667, 0.1716], ["N", 0.8333, 0.1667, 0.1716], ["Ga", 0.0, 0.5, 0.2114], ["Ga", 0.1667, 0.8333, 0.2114], ["Ga", 0.0, 0.0, 0.2114], ["Ga", 0.1667, 0.3333, 0.2114], ["Ga", 0.3333, 0.6667, 0.2114], ["Ga", 0.3333, 0.1667, 0.2114], ["Ga", 0.5, 0.5, 0.2114], ["Ga", 0.6667, 0.8333, 0.2114], ["Ga", 0.5, 0.0, 0.2114], ["Ga", 0.6667, 0.3333, 0.2114], ["Ga", 0.8333, 0.6667, 0.2114], ["Ga", 0.8333, 0.1667, 0.2114], ["N", 0.1667, 0.6667, 0.2245], ["N", 0.3333, 1.0, 0.2245], ["N", 0.1667, 0.1667, 0.2245], ["N", 0.3333, 0.5, 0.2245], ["N", 0.5, 0.8333, 0.2245], ["N", 0.5, 0.3333, 0.2245], ["N", 0.6667, 0.6667, 0.2245], ["N", 0.8333, 1.0, 0.2245], ["N", 0.6667, 0.1667, 0.2245], ["N", 0.8333, 0.5, 0.2245], ["N", 0.0, 0.8333, 0.2245], ["N", 1.0, 0.3333, 0.2245], ["H", 0.3333, 1.0, 0.2452], ["H", 0.1667, 0.1667, 0.2452], ["H", 0.3333, 0.5, 0.2452], ["H", 0.5, 0.8333, 0.2452], ["H", 0.6667, 0.6667, 0.2452], ["H", 0.6667, 0.1667, 0.2452], ["H", 0.8333, 0.5, 0.2452], ["H", 0.0, 0.8333, 0.2452], ["H", 1.0, 0.3333, 0.2452], ["O", 0.4727, 0.2631, 0.8869], ["O", 0.5615, 0.394, 0.7077], ["O", 0.0201, 0.5414, 0.6057], ["P", 0.953, 0.8926, 0.8083], ["O", 0.3512, 0.9135, 0.6611], ["P", 0.8351, 0.0419, 0.7174], ["O", 0.6255, 0.4701, 0.921], ["O", 0.3194, 0.15, 0.6118], ["O", 0.3855, 0.7137, 0.9616], ["O", 0.9111, 0.0252, 0.7431], ["P", 0.664, 0.4853, 0.6826], ["O", 0.3282, 0.739, 0.8224], ["O", 0.6013, 0.1536, 0.9207], ["O", 0.0076, 0.4716, 0.9629], ["O", 0.1249, 0.9957, 0.683], ["P", 0.1874, 0.1539, 0.6798], ["O", 0.7351, 0.7781, 0.7587], ["O", 0.7872, 0.7877, 0.647], ["O", 0.7994, 0.1718, 0.6057], ["O", 0.6955, 0.5875, 0.8063], ["O", 0.0916, 0.1513, 0.6533], ["O", 0.8635, 0.1556, 0.8941], ["O", 0.8439, 0.6851, 0.6074], ["P", 0.2636, 0.6655, 0.8506], ["O", 0.884, 0.2087, 0.9616], ["O", 0.6409, 0.9049, 0.8675], ["O", 0.4975, 0.5049, 0.6095], ["O", 0.9455, 0.4072, 0.8778], ["P", 0.8958, 0.8199, 0.6244], ["Sc", 0.6229, 0.7177, 0.7981], ["P", 0.815, 0.6059, 0.8269], ["O", 0.4812, 0.0332, 0.7439], ["O", 0.9249, 0.9443, 0.6061], ["Sc", 0.839, 0.2921, 0.6784], ["O", 0.8403, 0.4911, 0.818], ["P", 0.0166, 0.3443, 0.9525], ["O", 0.9991, 0.3157, 0.6498], ["O", 0.7874, 0.6228, 0.9613], ["Sc", 0.6283, 0.3649, 0.8009], ["O", 0.9434, 0.8259, 0.728], ["O", 0.283, 0.64, 0.608], ["O", 0.3275, 0.1867, 0.6645], ["O", 0.1599, 0.696, 0.8611], ["O", 0.0785, 0.0143, 0.8193], ["O", 0.4694, 0.9172, 0.7888], ["Sc", 0.5825, 0.4886, 0.8768], ["P", 0.5154, 0.8535, 0.9516], ["P", 0.1587, 0.6555, 0.6171], ["P", 0.5666, 0.4474, 0.7376], ["O", 0.4823, 0.5108, 0.7432], ["Sc", 0.2845, 0.1723, 0.813], ["O", 0.1446, 0.6364, 0.6482], ["O", 0.257, 0.7017, 0.6918], ["O", 0.6396, 0.3581, 0.9625], ["P", 0.3493, 0.7487, 0.7903], ["O", 0.531, 0.8721, 0.9215], ["O", 0.6887, 0.171, 0.6492], ["P", 0.975, 0.3062, 0.8905], ["O", 0.3707, 0.4325, 0.8695], ["O", 0.0189, 0.4843, 0.6894], ["O", 0.4429, 0.3232, 0.7956], ["P", 0.5545, 0.75, 0.8647], ["O", 0.5709, 0.1216, 0.8646], ["O", 0.2261, 0.7164, 0.7743], ["P", 0.1116, 0.2913, 0.639], ["O", 0.0372, 0.3571, 0.9216], ["O", 0.8959, 0.1877, 0.7068], ["O", 0.19, 0.8051, 0.6086], ["P", 0.6711, 0.1684, 0.6188], ["P", 0.5756, 0.0397, 0.7205], ["P", 0.2036, 0.0193, 0.9516], ["O", 0.5867, 0.3439, 0.8444], ["O", 0.3377, 0.149, 0.9657], ["P", 0.8849, 0.8686, 0.7513], ["O", 0.6854, 0.0001, 0.7314], ["O", 0.3619, 0.1181, 0.844], ["O", 0.1119, 0.3062, 0.8782], ["O", 0.5344, 0.0367, 0.6088], ["O", 0.5542, 0.6978, 0.8359], ["Sc", 0.4784, 0.212, 0.9268], ["O", 0.0723, 0.0247, 0.9614], ["O", 0.9474, 0.7545, 0.8184], ["O", 0.5009, 0.9748, 0.9648], ["O", 0.2051, 0.2851, 0.8324], ["O", 0.1965, 0.2443, 0.702], ["O", 0.5877, 0.6692, 0.8854], ["O", 0.4396, 0.6855, 0.7835], ["O", 0.3938, 0.7121, 0.8698], ["Sc", 0.9198, 0.8199, 0.6875], ["O", 0.1484, 0.3475, 0.964], ["Sc", 0.2393, 0.9926, 0.6432], ["O", 0.7459, 0.4165, 0.6747], ["P", 0.3928, 0.8236, 0.6773], ["O", 0.6148, 0.7974, 0.607], ["O", 0.5663, 0.4824, 0.6599], ["P", 0.6491, 0.4974, 0.9512], ["O", 0.2143, 0.5055, 0.8443], ["O", 0.8128, 0.882, 0.8109], ["O", 0.5236, 0.5043, 0.9635], ["O", 0.3292, 0.0421, 0.7822], ["O", 0.266, 0.3973, 0.6445], ["P", 0.4644, 0.0474, 0.7781], ["P", 0.4973, 0.2034, 0.8598], ["O", 0.7711, 0.6133, 0.8555], ["Sc", 0.6484, 0.0498, 0.8949], ["O", 0.6602, 0.2984, 0.6087], ["P", 0.1015, 0.6307, 0.6801], ["O", 0.6484, 0.8571, 0.9638], ["O", 0.2489, 0.0475, 0.9226], ["O", 0.4779, 0.9048, 0.7031], ["O", 0.9856, 0.8988, 0.7757], ["O", 0.7461, 0.6298, 0.6942], ["O", 0.188, 0.8809, 0.9629], ["O", 0.0305, 0.857, 0.6395], ["O", 0.6422, 0.1686, 0.704], ["O", 0.6584, 0.4194, 0.7548], ["P", 0.2317, 0.3804, 0.856], ["O", 0.5982, 0.1738, 0.7864], ["Sc", 0.4117, 0.3391, 0.6342], ["Sc", 0.5689, 0.6822, 0.6367], ["O", 0.8175, 0.9355, 0.6964], ["O", 0.4685, 0.7631, 0.6624], ["O", 0.0417, 0.7229, 0.6836], ["O", 0.0995, 0.2649, 0.6078]]}, "definitions": "The barrier for holes is the channel's valence edge less the insulator's, and that for electrons is the insulator's conduction edge less the channel's. By our own rule, the glass's valence edge passes over one filled level for every 20 anions, which in oxides usually puts it 0.2 to 0.7 eV under the highest, and with nitrogen can put it further. Its conduction edge passes over up to as many empty levels that are spread over fewer than ten atoms.", "run_times": ["r²SCAN and HSE06 on the channel's crystal (4 atoms): 11 s on 16 vCPUs (Intel Xeon).", "melt, quench and vibrations of the glass with PET-MAD, 6 runs (109 atoms): 4,209 to 4,578 s each on 4 vCPUs (AMD EPYC).", "r²SCAN relaxation of the glass in the DFT code, 5 runs (109 atoms): 296 to 672 s each on 16 vCPUs (AMD EPYC, Intel Xeon).", "levels of the glass in the DFT code, once with HSE06 and twice with dielectric-dependent PBE0, 5 runs (109 atoms): 243 to 1,082 s each on 16 vCPUs (AMD EPYC, Intel Xeon).", "r²SCAN relaxation of the glass in the DFT code, with no result: 1,463 s on 16 vCPUs (AMD EPYC).", "melt and quench of the insulator on the channel with PET-MAD, 10 runs (292 atoms): 1,144 to 2,740 s each on 16 vCPUs (AMD EPYC).", "r²SCAN relaxation of the stack in the DFT code, 10 runs (382 atoms): 506 to 1,544 s each on 16 vCPUs (Intel Xeon)."]}